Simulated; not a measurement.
{"formula": "Ag2HgSnSe2S2", "space_group": "Fmm2", "property": "optical response and colour of a metal", "method": {"name": "r²SCAN+rVV10", "program": "dft", "known_error": "In our tests on 21 metals, its reflectance near 633 nm missed the measured one by 4 percentage points in the median, but by 19 to 28 in copper, TiN and AuAl₂, and in an earlier test by 38 in VN."}, "notes": ["The spectrum is that of independent particles, without local fields or spin–orbit coupling. The free electrons' damping isn't calculated, but taken as 0.1 eV. The transitions between bands are smeared by 0.1 eV, and their lifetimes, which would smooth peaks and dips, are left out.", "A reflectance is a flat surface's at normal incidence, and the colour is that of its mirror reflection in daylight. They and ε are means over polarisations. The film is free-standing and has that mean ε, and the sunlight is AM1.5G. The sphere is far smaller than the wavelength, and a value for a range is a mean over photon energy. The dip is the lowest clear local minimum from 390 to 750 nm, and its place is only rough.", "r²SCAN+rVV10 puts the filled d bands of Ag too high, so any transitions from them begin too low, in a true metal by some tenths of an eV.", "The remaining notes are on the crystal's structure and ground state.", "r²SCAN+rVV10 puts Cu's and Ag's filled d levels too high, so such a compound's gap is typically 0.6 to 1.1 eV too narrow, and can close."], "caution": "Some of these results are doubtful; see the notes after them.", "structure": {"cell": {"a": 8.166, "b": 8.421, "c": 12.063}, "sites": [["Ag", "8b", 0.25, 0.25, 0], ["Hg", "4a", 0, 0, 0.2337], ["Sn", "4a", 0, 0, 0.734], ["Se", "8c", 0, 0.2415, 0.8607], ["S", "8d", 0.2375, 0, 0.6119]], "relaxed_in": "r²SCAN+rVV10", "starting_structure": "a calculated one from the Open Quantum Materials Database"}, "values": {"unscreened_plasma_energy_of_free_electrons_eV": null, "polarisation_of_plasmon_and_onset": "none, as they are those of the mean ε", "lowest_plasmon_eV": null, "interband_onset_eV": null, "reflectance_percent": {"450 nm": 23, "550 nm": 26, "633 nm": 26, "650 nm": 27}, "permittivity_at_633_nm": {"ε1": 7.6, "ε2": 4.8}, "dip_in_reflectance": {"wavelength_nm": 440, "reflectance_percent": 23}, "interband_ε2": {"0.5 eV": 2.7, "0.75 eV": 2.8, "1 eV": 2.8, "1.25 eV": 2.9, "1.5 eV": 3.6, "2 eV": 4.7, "3 eV": 3.8, "5 eV": 7.0}, "colour_CIELAB": {"L*": 58, "a*": -1, "b*": 3, "C*": 3}, "sunlight_absorbed_by_an_opaque_piece_percent": 73, "daylight_through_a_10_nm_film_percent": 60, "width_of_hyperbolic_range_eV": 0.0, "absorption_of_a_small_sphere_in_water_um2_per_um3": {"400 to 700 nm": 8.4, "700 to 1350 nm": 2.9}, "mean_interband_ε2_from_800_to_2500_nm": 2.9}, "ground_state": {"method": "r²SCAN+rVV10", "program": "dft", "energy_above_hull_meV_per_atom": 33, "magnetic_order": "none"}, "notes_on_the_results": {"notes": ["In this method it is a semimetal, whose few free carriers depend on how the Fermi level is smeared. Their plasma energy comes out about 0.1 eV, which is too rough to count as a value, and the plasmon gets none either.", "Up to 8 eV, the mean ε₂ of the transitions between bands has local peaks of 4.9 at 1.9 eV, 7.0 at 5.0 eV and 7.5 at 6.4 eV. It is already over 1 at 0.3 eV, the lowest energy that is looked at, so no onset is given.", "At 633 nm, by axis, ε is 6.0 + 3.1i along a, 7.8 + 4.7i along b and 8.9 + 6.5i along c. Depending on the polarisation, it reflects 21% along a, 27% along b and 31% along c, a contrast of 10 points.", "Between 0.5 and 5 eV, a small sphere of it in water absorbs with its most prominent peak at 2.68 eV, where its cross-section for each volume is 11 μm² per μm³ and ε is 5.1 + 4.3i for the polarisation that absorbs most. By 5 eV that cross-section has risen further, to 35. The sphere's plasmon needs ε₁ near −3.5 and a small ε₂.", "From 7.18 eV to 7.27 eV, ε₁ is negative for one polarisation and positive for another. But to count as hyperbolic it has to be larger in size than ε₂ in both, and no such range is 0.05 eV wide. Within that stretch it comes nearest at 7.23 eV, where ε is −0.36 + 7.3i along a, −0.47 + 6.9i along b and 0.44 + 7.3i along c."]}, "run_times": {"this_property": ["r²SCAN+rVV10 single point with independent-particle optics (8 atoms, 288 k-points, 58 empty bands): 64 min on 4 vCPUs (AMD EPYC)."]}}